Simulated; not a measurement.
{"formula": "Zr5AuSb3", "space_group": "P6_3/mcm", "property": "orbital make-up of the electronic states", "method": {"name": "r²SCAN, with Löwdin's projections of the states", "program": "our DFT code", "known_error": "In our tests on 61 crystals, our DFT code and VASP agreed within 0.05 eV on a centre and 1 point on a share nine times in ten, but another choice of orbitals often changes a share by 10 to 60% of itself, and typically moves a centre by 0.1 eV, or by 0.3 for an early metal's d and 0.7 for a metal's p."}, "notes": ["Our DFT code projects the states on free atoms' orbitals, made orthogonal by Löwdin's method, and our own script averages over energy, so counts and shares are approximate.", "A shell's centre is the mean energy of the middle 80% of its filled states, over all its element's atoms, and its marks are the means around their 10% and 90% points. Its count includes its share of the bonds, so a formally empty shell has one too.", "Energies are from the Fermi level, and states are counted down to −12 eV, or −17 for Zr 4d, Sb 5s and Sb 5p. A shell may have gaps between its marks, so its centre is a mean and needn't be a level. Weight in a distant band can pull a mark far out, and the centre too.", "Densities of states are of both spins, and are converged to about 5%, except beside narrow peaks and in dips. Those at the Fermi level are averaged over about 0.1 eV, so beside a steep edge they take in its tail.", "The rest of the states lies in shells that aren't named, such as most elements' outer s, or in no orbital, as between the atoms. Most metals' empty p shells aren't projected on, so their neighbours' counts and shares take in part of that weight.", "These states are calculated without spin–orbit coupling, which would split Au 5d and Sb 5p."], "structure": {"cell": {"a": 8.721, "c": 5.887}, "sites": [["Zr", "4d", "1/3", "2/3", 0], ["Zr", "6g", 0.2758, 0, 0.25], ["Au", "2b", 0, 0, 0], ["Sb", "6g", 0.6168, 0, 0.25]], "relaxed_in": "r²SCAN", "starting_structure": "a calculated one from the Open Quantum Materials Database"}, "values": {"filled_shells": {"Zr 4d": {"electrons_per_atom": 3.3, "centre_eV": -2.11, "lower_mark_eV": -6.1, "upper_mark_eV": -0.4}, "Au 5d": {"electrons_per_atom": 9.5, "centre_eV": -5.4, "lower_mark_eV": -6.2, "upper_mark_eV": -3.6}, "Sb 5s": {"electrons_per_atom": 1.5, "centre_eV": -10.33, "lower_mark_eV": -11.1, "upper_mark_eV": -7.9}, "Sb 5p": {"electrons_per_atom": 3.6, "centre_eV": -3.66, "lower_mark_eV": -5.6, "upper_mark_eV": -2.0}}, "states_at_the_fermi_level_per_eV_per_atom": 0.4, "mean_states_per_eV_per_atom_in_ranges_from_the_fermi_level": {"−1.5 to 0 eV": 0.72, "−0.3 to 0 eV": 0.52, "0 to 0.3 eV": 0.43, "0 to 1.5 eV": 0.61}, "shares_at_the_fermi_level_percent": {"Zr 4d": 80, "Sb 5p": 6, "Au 5d": 3, "Sb 5s": 1, "the rest": 10}, "states_at_the_fermi_level_per_eV_per_atom_of_its_element": {"Zr 4d": 0.57, "Au 5d": 0.096, "Sb 5s": 0.009, "Sb 5p": 0.074}}, "ground_state": {"method": "r²SCAN", "program": "our DFT code", "energy_above_hull_meV_per_atom": 0, "magnetic_order": "none"}, "notes_on_the_results": {"notes": ["Within 1.5 eV of the Fermi level the density of states, per eV and atom and averaged over about 0.1 eV, is highest (1.14) at the upper end of that range. Within 1.5 eV of the Fermi level it is lowest (0.40) at the Fermi level."]}, "run_times": {"this_property": ["Our DFT code, r²SCAN single point with density of states (18 atoms, 150 k-points, 891-point k-mesh for the density of states): 38 s on 16 vCPUs (AMD EPYC)."]}}